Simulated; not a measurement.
{"formula": "Ca2Pt2ZnAl", "space_group": "Ibam", "property": "plasma frequency and Fermi velocity", "method": {"name": "r²SCAN", "program": "The DFT code and BoltzTraP2 26.3.1", "known_error": "In our tests on 28 metals, its plasma frequencies missed the measured ones by 13% in the median and were mostly too high, most of all in the magnets Fe and FeSn, at 1.7 and 2.6 times the measured."}, "notes": ["BoltzTraP2 interpolated the bands from 1024 irreducible k-points. The sums over the Fermi surface are at 300 K, without spin–orbit coupling. The plasma frequency is Drude's, unscreened. All electrons are taken to have one mean free path λ, which isn't calculated. Correlations that make electrons heavier are left out."], "values": {"plasma_frequency_eV": 4.38, "rms_fermi_velocity_1e5_m_per_s": 6.08, "resistivity_times_mean_free_path_1e-16_ohm_m2": 16.8, "lowest_plasma_frequency_eV": 2.28, "highest_plasma_frequency_eV": 5.2, "resistivity_times_mean_free_path_along_best_axis_1e-16_ohm_m2": 12.2, "resistivity_times_mean_free_path_along_worst_axis_1e-16_ohm_m2": 50.6}, "structure": {"cell": {"a": 5.958, "b": 13.931, "c": 5.998}, "sites": [["Ca", "8j", 0.2424, 0.174, 0], ["Pt", "8j", 0.2371, 0.3979, 0], ["Zn", "4a", 0, 0, 0.25], ["Al", "4b", 0.5, 0, 0.25]], "relaxed_in": "r²SCAN", "starting_structure": "a calculated one from the Alexandria database"}, "ground_state": {"method": "r²SCAN", "program": "dft", "energy_above_hull_meV_per_atom": 29, "magnetic_order": "none"}, "notes_on_the_results": {"notes": ["The plasma frequency is 5.20 eV along a, 5.03 along c and 2.28 along b, with a root mean square of 4.38. On their own k-mesh, these sums have 0.41 states per eV and atom at the Fermi level.", "The resistivity times λ is 12.2 × 10⁻¹⁶ Ω m² along a, 13.0 along c and 50.6 along b, with a harmonic mean of 16.8."]}, "run_times": {"this_property": ["r²SCAN single point with band energies, 7 runs (12 atoms, 200 k-points): from 13 s (bands at 59 k-points) to 37 s (bands at 1,024 k-points) on 16 vCPUs, summing to 2.6 min.", "BoltzTraP2, band interpolation and Boltzmann transport, 4 runs (12 atoms, 5 bands): from 3 s (59 irreducible k-points) to 7 s (1,024 irreducible k-points) on 4 vCPUs (AMD EPYC), summing to 17 s.", "Together these used 43 vCPU-minutes."]}}